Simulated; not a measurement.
{"formula": "BaY2O4", "space_group": "Fd-3m", "property": "phonon spectrum", "method": {"name": "harmonic phonons by finite displacements in r²SCAN", "program": "The DFT code for the forces and phonopy 4.13 for the interpolation, with our own scripts for the force constants and sums", "known_error": "In our tests of r²SCAN on insulators without moments, the highest optical frequency at Γ, without any longitudinal shift, was typically 1.3% from the measured one (91 crystals) and the entropy at 298 K 1.2% (62), with nine in ten within about 6 and 4%, but one soft polar mode was 30% too low."}, "notes": ["The force constants are from frozen waves at 6 distinct wavevectors, on a superlattice that is at least 19 Å across.", "The LO–TO splitting is from Born charges and ε∞ found by perturbation theory with r²SCAN.", "The sums over the modes are given whether or not the crystal survives to each temperature, and leave out anharmonicity and thermal expansion.", "An instability between the calculated wavevectors could be missed, as could a weak one to a uniform strain.", "The Debye temperature is that of a Debye spectrum with the same mean frequency, and can lie far from the usual one, which rests on the sound waves.", "The dispersion's lines are in the reciprocal axes of the conventional cell, and run from Γ up to the wave that doubles the primitive cell. A point with * is interpolated, which is least sure for the lowest branches, and can make a real mode imaginary. At ζ = 0 the longitudinal modes have their shift for that direction.", "The remaining notes are on the crystal's structure and ground state.", "The gap in r²SCAN is typically 20 to 30% too narrow, by our tests."], "caution": "The crystal's structure or ground state is in some doubt; see the notes after the results.", "values": {"has_imaginary_modes": false, "highest_frequency_cm-1": 565, "optical_frequencies_at_gamma_cm-1": [111, 111, 111, 111, 111, 111, 113, 113, 113, 182, 182, 224, 224, 224, 257, 257, 257, 287, 287, 287, 300, 300, 300, 317, 341, 341, 375, 375, 382, 382, 382, 392, 392, 392, 496, 496, 496, 511, 565], "frequencies_at_zone_boundary_cm-1": {"L": [54, 54, 78, 78, 96, 107, 116, 116, 121, 164, 164, 172, 178, 178, 210, 221, 221, 246, 261, 261, 283, 283, 283, 303, 303, 309, 334, 334, 359, 359, 361, 392, 392, 400, 400, 429, 491, 491, 494, 519, 538, 558], "X": [65, 65, 79, 79, 108, 108, 110, 110, 157, 157, 176, 176, 187, 187, 192, 192, 241, 241, 255, 255, 291, 291, 298, 298, 303, 303, 339, 339, 348, 348, 386, 386, 402, 402, 418, 418, 489, 489, 504, 504, 541, 541]}, "dispersion_cm-1": {"(ζ, 0, 0)": {"ζ = 0": [0, 0, 0, 111, 111, 111, 111, 111, 111, 113, 113, 115, 182, 182, 224, 224, 256, 257, 257, 257, 287, 287, 300, 300, 300, 317, 341, 341, 353, 375, 375, 382, 382, 382, 392, 392, 496, 496, 496, 511, 553, 565], "ζ = 1/2": [48, 48, 82, 88, 88, 102, 116, 116, 129, 130, 140, 140, 175, 191, 221, 221, 249, 253, 253, 270, 285, 285, 293, 299, 304, 304, 338, 341, 357, 366, 379, 386, 386, 394, 394, 407, 493, 493, 499, 516, 537, 559], "ζ = 1": [65, 65, 79, 79, 108, 108, 110, 110, 157, 157, 176, 176, 187, 187, 192, 192, 241, 241, 255, 255, 291, 291, 298, 298, 303, 303, 339, 339, 348, 348, 386, 386, 402, 402, 418, 418, 489, 489, 504, 504, 541, 541]}, "(ζ, ζ, 0)": {"ζ = 0": [0, 0, 0, 111, 111, 111, 111, 111, 111, 113, 113, 115, 182, 182, 224, 224, 256, 257, 257, 257, 287, 287, 300, 300, 300, 317, 341, 341, 353, 375, 375, 382, 382, 382, 392, 392, 496, 496, 496, 511, 553, 565], "ζ = 1/2": [46, 70, 87, 89, 96, 108, 110, 129, 132, 136, 137, 167, 176, 192, 215, 221, 236, 253, 265, 266, 279, 280, 284, 289, 308, 308, 336, 340, 353, 359, 371, 384, 394, 400, 406, 422, 489, 491, 498, 523, 532, 556], "ζ = 1": [65, 65, 79, 79, 108, 108, 110, 110, 157, 157, 176, 176, 187, 187, 192, 192, 241, 241, 255, 255, 291, 291, 298, 298, 303, 303, 339, 339, 348, 348, 386, 386, 402, 402, 418, 418, 489, 489, 504, 504, 541, 541]}, "(ζ, ζ, ζ)": {"ζ = 0": [0, 0, 0, 111, 111, 111, 111, 111, 111, 113, 113, 115, 182, 182, 224, 224, 256, 257, 257, 257, 287, 287, 300, 300, 300, 317, 341, 341, 353, 375, 375, 382, 382, 382, 392, 392, 496, 496, 496, 511, 553, 565], "ζ = 1/4*": [33, 33, 80, 95, 95, 105, 109, 117, 117, 134, 134, 135, 183, 183, 224, 224, 242, 251, 266, 266, 280, 280, 300, 302, 302, 305, 339, 339, 357, 365, 365, 389, 389, 395, 395, 403, 494, 494, 500, 511, 546, 562], "ζ = 1/2": [54, 54, 78, 78, 96, 107, 116, 116, 121, 164, 164, 172, 178, 178, 210, 221, 221, 246, 261, 261, 283, 283, 283, 303, 303, 309, 334, 334, 359, 359, 361, 392, 392, 400, 400, 429, 491, 491, 494, 519, 538, 558]}}, "density_of_states": {"bin_width_cm-1": 40, "percent_of_modes": [1, 5, 12, 8, 7, 6, 11, 12, 9, 10, 5, 0, 9, 5, 0]}, "mean_frequency_cm-1": 279, "mean_frequency_by_element_cm-1": {"Ba": 111, "Y": 187, "O": 367}, "debye_temperature_of_the_mean_frequency_K": 536, "widest_gap_cm-1": 55, "branch_groups": [{"branches": 26, "range_cm-1": [0, 317], "kinetic_energy_percent": {"Y": 44, "O": 33, "Ba": 23}}, {"branches": 10, "range_cm-1": [334, 430], "kinetic_energy_percent": {"O": 97}}, {"branches": 6, "range_cm-1": [485, 565], "kinetic_energy_percent": {"O": 95}}], "zero_point_energy_meV_per_atom": 51.9, "vibrational_free_energy_meV_per_atom": {"50 K": 52, "100 K": 50, "200 K": 38, "298 K": 17, "600 K": -84, "1000 K": -276}, "vibrational_entropy_J_per_K_mol_atoms": {"50 K": 1.9, "100 K": 6.4, "200 K": 16.0, "298 K": 23.7, "600 K": 39.6, "1000 K": 52.0}, "isochoric_heat_capacity_J_per_K_mol_atoms": {"50 K": 3.9, "100 K": 9.8, "200 K": 17.7, "298 K": 21.0, "600 K": 23.8, "1000 K": 24.5}, "isochoric_specific_heat_at_298_K_J_per_g_K": 0.388, "mean_on_site_force_constant_N_per_m": {"Ba": 130, "Y": 221, "O": 138}, "rms_displacement_along_one_axis_at_298_K_Å": {"Ba": 0.086, "Y": 0.074, "O": 0.089}, "rms_displacement_along_one_axis_at_0_K_Å": {"Ba": 0.036, "Y": 0.036, "O": 0.058}}, "structure": {"origin_choice": 2, "cell": {"a": 9.956}, "sites": [["Ba", "8a", 0.125, 0.125, 0.125], ["Y", "16d", 0.5, 0.5, 0.5], ["O", "32e", 0.2706, 0.2706, 0.2706]], "relaxed_in": "r²SCAN", "starting_structure": "a calculated one from the Open Quantum Materials Database"}, "ground_state": {"method": "r²SCAN", "program": "dft", "energy_above_hull_meV_per_atom": 31, "magnetic_order": "none"}, "notes_on_the_results": {"notes": ["The optical frequencies at Γ are without the shift of the longitudinal modes, which takes none above the highest.", "The zone's boundary is listed only where a wave doubles the cell. The softest mode there has 48% of its kinetic energy on Y, 34% on Ba and 18% on O, and moves the atoms mostly across the wavevector.", "The remaining notes are on the crystal's structure and ground state.", "The crystal lies 31 meV per atom above another structure of this formula, one from the Materials Project in space group Pnma."]}, "run_times": {"this_property": ["r²SCAN single point, 5 runs (14 atoms, 4×4×4 k-mesh): 8 to 18 s each on 4 vCPUs (AMD EPYC), summing to 75 s.", "r²SCAN single point, 24 runs: from 13 s (28 atoms, 32 k-points) to 41 s (56 atoms, 16 k-points) on 16 vCPUs (AMD EPYC), summing to 9.4 min.", "r²SCAN DFPT permittivity and Born charges with their ground state (14 atoms, 4×4×4 k-mesh, further k-points of its own for the field's response): 12 s on 16 vCPUs (AMD EPYC).", "phonopy, phonon spectrum and thermal properties from given force constants (14 atoms): 4 s on 4 vCPUs (Intel Xeon).", "phonopy, phonon density of states from given force constants (14 atoms): 3 s on 4 vCPUs (Intel Xeon).", "phonopy, phonon dispersion from given force constants (14 atoms): 2 s on 4 vCPUs (Intel Xeon).", "Together these used 2.7 vCPU-hours."]}}